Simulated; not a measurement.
{"formula": "CrPa(AsO4)2", "space_group": "Cm", "property": "relaxed structure and formation energy", "method": {"name": "r²SCAN+U (U = 1 eV on Cr)", "program": "dft", "known_error": "On oxides and halides with a U in our tests, it missed measured formation enthalpies by 0.03 eV per atom and volumes by 1% on average."}, "notes": ["A learned potential took the relaxation's first steps, and DFT finished it. No distortion of lower symmetry was looked for, except any that an order of spins or orbitals brings, so the crystal may be unstable against one.", "The hull is built from a list of measured and predicted phases of these elements, in the same method. Most of those were relaxed by a learned potential and then loosely by DFT, which in a few left the potential's cell as it was.", "The energies of the metals with a U, and of O₂, F₂ and Cl₂, each have a shift that is fitted to measured formation enthalpies.", "The states at the Fermi level are averaged over about 0.1 eV.", "A label such as As1 counts that element's sites, in the structure's order.", "Our list of phases has no other structure of this formula, so none was compared.", "Few compounds of Pa have been made, so a missing competing phase is likelier than usual.", "A partly filled 5f shell has several states in r²SCAN, and a calculation can end in one that is up to 0.1 eV per atom above the lowest, with another gap and another ranking of the magnetic orders. An order of the 5f electrons can distort a crystal far more here than it really does: in our tests it strained a cubic one by 3.5%.", "The moments on protactinium are the spins alone, without the orbital moment, which opposes the spin and is usually as large or larger. The real moments on protactinium, and their order, may be quite different, or they may vanish.", "Protactinium has no stable isotope, so this crystal is radioactive.", "r²SCAN+U can choose the wrong magnetic order, or give one to a crystal that really has none."], "caution": "Some of these results are doubtful; see the notes after them.", "values": {"formation_energy_eV_per_atom": -2.103, "energy_above_hull_meV_per_atom": 252, "band_gap_eV": 0.0, "states_at_fermi_level_per_eV_per_atom": 0.2, "unenhanced_sommerfeld_coefficient_mJ_per_K2_per_mol_of_atoms": 0.46, "density_g_per_cm3": 5.88, "volume_Å3_per_atom": 13.2, "magnetic_order": "ferrimagnetic", "kind_of_order_is_decided_in_this_method": false, "net_moment_μB_per_formula_unit": 3.04, "formation_energy_with_spin_orbit_eV_per_atom": -2.102, "band_gap_with_spin_orbit_eV": 0.0, "states_at_fermi_level_with_spin_orbit_per_eV_per_atom": null, "dimensions_of_bonding": 3, "is_polar": true, "nearest_neighbours_Å": {"As–O": 1.66, "Cr–O": 2.13, "Pa–O": 2.23}, "neighbours": {"Cr": "8 O at 2.13 to 2.82 Å", "Pa": "8 O at 2.23 to 2.67 Å", "As1 and As2": "4 O at 1.66 to 1.71 Å [AsO₄ tetrahedron, angles 98 to 116°]", "O1 and O3": "1 As at 1.68 to 1.69 Å, 1 Pa at 2.27 to 2.37 Å and 1 Cr at 2.41 to 2.65 Å", "O2, O4 and O6": "1 As at 1.70 to 1.71 Å, 1 Cr at 2.13 to 2.17 Å and 1 Pa at 2.38 to 2.67 Å", "O5": "1 As at 1.66 Å, 1 Pa at 2.23 Å and 1 Cr at 2.82 Å"}, "shortest_distances_of_other_pairs_Å": {"Cr–As": 2.97, "Cr–Pa": 3.74}, "lowest_mixture_of_other_formulas": [{"formula": "PaO(AsO4)", "space_group": "C2/c", "share_of_atoms": 0.583, "formation_energy_eV_per_atom": -2.699, "structure_is_from": "Alexandria"}, {"formula": "CrAsO3", "space_group": "R-3", "share_of_atoms": 0.417, "formation_energy_eV_per_atom": -1.874, "structure_is_from": "our own calculations"}], "energy_above_that_mixture_meV_per_atom": 252}, "structure": {"cell": {"a": 9.39, "b": 6.912, "c": 6.482, "beta": 131.15}, "sites": [["Cr", "2a", 0, 0, 0], ["Pa", "2a", 0.4873, 0, 0.6908], ["As", "2a", 0.4747, 0, 0.1793], ["As", "2a", 0.9778, 0, 0.4367], ["O", "2a", 0.1777, 0, 0.4874], ["O", "2a", 0.2813, 0, 0.1499], ["O", "2a", 0.6487, 0, 0.5233], ["O", "2a", 0.8156, 0, 0.0866], ["O", "4b", 0.4627, 0.3114, 0.5809], ["O", "4b", 0.4905, 0.1873, 0.0222]], "relaxed_in": "r²SCAN+U (U = 1 eV on Cr)", "before_relaxation": {"source": "a calculated one from the Alexandria database", "space_group": "I-4m2", "cell": {"a": 7.016, "c": 6.553}, "sites": [["Cr", "2a", 0, 0, 0], ["Pa", "2c", 0, 0.5, 0.25], ["As", "2b", 0, 0, 0.5], ["As", "2d", 0, 0.5, 0.75], ["O", "8i", 0.1921, 0, 0.6786], ["O", "8i", 0.3156, 0, 0.0715]]}}, "notes_on_the_results": {"notes": ["The values with spin–orbit coupling rest on a further run, with no atom moved and the spins started along c. All the others leave it out. With Pa to Cm we haven't tested the coupling's effect on the formation energy against measurement, and it can differ much between functionals and between programs. The states vary steeply with energy near the Fermi level, so their average can be far from the density at that level itself.", "The crystal's relaxation began in space group I-4m2 with 12 atoms in the primitive cell, and didn't keep that symmetry.", "Through its 8 O, Cr shares edges with 4 Pa and 2 As, and corners with 4 As. Through its 8 O, Pa shares edges with 4 Cr and 2 As, and corners with 4 As. Through its 4 O, As1 shares edges with 2 Pa, and corners with 4 Cr. Through its 4 O, As2 shares edges with 2 Cr, and corners with 4 Pa.", "The formation energy is relative to Cr's fitted energy, tetragonal Pa, black As (not its usual form) and O₂'s fitted energy.", "The magnetic order is undecided, since the lowest states are too close to rank with confidence.", "Occupations of the d shells' natural orbitals, out of 1 for each spin, with U = 1 eV on Cr: Cr, majority 0.99, 0.98 × 2, 0.97, 0.19 and minority 0.12, 0.06, 0.05, 0.04, 0.03.", "The electrons with a U may settle in several states, and this is the lowest that a search found in this cell. The orbitals with a U have less symmetry than the starting structure, and the atoms were free to follow.", "Any gap is under 0.05 eV. Its Fermi level lies less than 0.1 eV above a gap of about 1.3 eV, with 1 electron between them for every 12 atoms. r²SCAN puts the filled 5f levels of protactinium too high and the empty ones too low, which can close a gap, and then makes its magnetic order unreliable.", "The crystal comes out as a metal with its U, which suits insulators: a U favours moments, and an order of charges or orbitals that would open a gap can be missed."]}, "run_times": {"relaxation_and_ground_state": ["The learned potential PET-OMat, first guess at the structure, which DFT may not use (12 atoms): 10 s on 4 vCPUs (AMD EPYC).", "r²SCAN+U single point, 20 runs (spin-polarised): from 26 s (12 atoms, 4×4×4 k-mesh) to 2.5 min (24 atoms, 54 k-points, light settings) on 4 vCPUs (Intel Xeon), summing to 22 min.", "r²SCAN+U single point, 21 runs (spin-polarised): from 19 s (24 atoms, 108 k-points, light settings) to 7.5 min (24 atoms, 512 k-points) on 16 vCPUs, summing to 43 min.", "r²SCAN+U single point (48 atoms, 256 k-points, spin-polarised): 14 min on 32 vCPUs (Intel Xeon).", "r²SCAN+U search for the lowest filling of the orbitals, 3 runs (spin-polarised, light settings): from 36 s (12 atoms, 3×3×3 k-mesh) to 2.2 min (24 atoms, 9 k-points) on 4 vCPUs (Intel Xeon), summing to 3.4 min.", "r²SCAN+U relaxation, 12 runs (spin-polarised): from 2.0 min (12 atoms, 576 k-points, 5 steps) to 92 min (48 atoms, 64 k-points, 16 steps) on 16 vCPUs (Intel Xeon), summing to 4.1 h.", "r²SCAN+U single point with band energies, 2 runs (12 atoms, 576 k-points, spin-polarised): 1.9 min (bands at 21 k-points) and 2.7 min (bands at 400 k-points) on 16 vCPUs (Intel Xeon).", "r²SCAN+U single point with density of states (12 atoms, 108 k-points, 864-point k-mesh for the density of states, spin-polarised): 42 s on 16 vCPUs (Intel Xeon).", "r²SCAN+U+SOC single point with density of states (12 atoms, 108 k-points, 864-point k-mesh for the density of states): 7.8 min on 16 vCPUs (Intel Xeon).", "Together these used 90 vCPU-hours."]}}